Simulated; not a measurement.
{"material": "amorphous Sn₅₉In₃₆Zn₅ oxide", "family": "amorphous oxide semiconductors", "design": {"base": "Sn", "second": "In", "second_percent": 36, "third": "Zn", "third_percent": 5, "fourth": null, "fourth_percent": 0}, "nominal_atomic_percent": {"In": 13.0, "O": 63.9, "Sn": 21.3, "Zn": 1.81}, "method": "One cell of this glass, which learned potentials quenched from the melt and DFT then relaxed. One cell's values scatter about the glass's. Springs kept the hot anions from pairing. So fast a quench leaves more disorder than a real glass has, and the composition may really crystallise or unmix. VASP then calculated the cells in r²SCAN+rVV10 at one k-point, without spin. A cell counts as relaxed if no force is over 0.15 eV/Å. A learned potential proposes how the ions follow a strain or a field, and directions in which it slides are pinned. That can leave one cell's modulus a fifth too high. The moduli are Voigt's averages, an upper bound. Neighbours are counted within 1.32 times the cation's usual distance to its three nearest anions, and their means are over the cations. The mean bond length averages each kind of bond's median. The formation energy is from the elements' crystals and molecules, whose runs had their own cutoff and k-meshes, with no correction. The electrons' responses are plain r²SCAN's. ε∞ is from our DFT code, by perturbation theory on a 3×3×3 mesh, with the cells as VASP had relaxed them. The ions' part of κ is VASP's, with Born charges from a finite field at one k-point. The spectrum is VASP's, of independent electrons on a 3×3×3 mesh, with the empty bands raised by HSE06's shift. Tauc's line is fitted where α is 30,000 to 200,000 per cm, and no gap is given where it ends well below the cells' lowest transitions. The index is at 633 nm, from our DFT code's ε∞, with that spectrum's dispersion.", "check_against_measurements": {"summary": "Against measurements on dense films and bulk glasses of oxides and oxynitrides, this method's mean error, and its root-mean-square error in a change, were: density 1% low and 5% (45 cases); Young's modulus 18% low and 21% (29 cases); index 1% high and 3% (34 cases); dielectric constant κ 3% low and 37% (76 cases); Tauc gap 13% low and 23% (31 cases, and 1 with no value). Over amorphous materials of all sorts, they were 1% high and 2% for 50 bond lengths, and 1% high and 13% for 53 coordination numbers. No formation energy or thermal conductivity was compared. Those cases had ε∞ from VASP's finite field at one k-point, so the index and κ with our DFT code's ε∞ haven't been compared with measurements.", "properties": {"density": {"bar": "met", "least_change_taken_as_resolved": "12%"}, "Young's modulus": {"bar": "missed, with an error in a change of 21% (23% among films), against a bar of 11% and 64% for predicting no change", "least_change_taken_as_resolved": "26%"}, "refractive index": {"bar": "missed, with an error in a change of 4.1% among films, against a bar of 3.5% and 19% for predicting no change", "least_change_taken_as_resolved": "7%"}, "dielectric constant κ": {"bar": "missed, with an error in a change of 37% (45% among films), against a bar of 15% and 90% for predicting no change", "least_change_taken_as_resolved": "57%"}, "mean bond length": {"bar": "missed, with an error in a change of 2.7% among films, against a bar of 2% and 22% for predicting no change", "least_change_taken_as_resolved": "4%"}, "mean coordination number": {"bar": "missed, with an error in a change of 13% (15% among films), against a bar of 10% and 69% for predicting no change", "least_change_taken_as_resolved": "17%"}}}, "atoms_in_the_cell": {"In": 14, "O": 65, "Sn": 21, "Zn": 2}, "density_g_per_cm3": 6.592, "youngs_modulus_gpa": 119.926, "mean_coordination": 5.811, "mean_bond_length_angstrom": 2.106, "formation_energy_ev_per_atom": -1.765, "static_dielectric_constant": 14.553, "refractive_index": 2.123, "bulk_modulus_gpa": 115.574, "shear_modulus_gpa": 45.185, "electronic_dielectric_constant": 4.281, "hse06_gap_between_levels_at_gamma_ev": 2.369, "failures": [], "structure_from_the_learned_potential": {"cubic_cell_side_angstrom": 10.999, "positions_angstrom": {"In": [[6.951, 1.719, 7.004], [10.471, 8.745, 10.212], [5.717, 4.689, 7.159], [10.148, 7.004, 7.484], [7.564, 2.326, 1.849], [5.518, 8.231, 2.115], [10.436, 6.494, 4.038], [1.276, 4.005, 4.921], [1.693, 0.815, 10.339], [8.893, 0.478, 10.096], [3.114, 8.233, 10.379], [3.864, 10.036, 4.878], [5.643, 2.324, 10.039], [8.988, 8.875, 2.002]], "O": [[4.228, 9.488, 1.032], [3.955, 3.853, 8.583], [3.348, 1.788, 2.586], [1.507, 5.931, 4.191], [8.034, 2.257, 10.663], [3.421, 1.116, 5.57], [10.852, 0.189, 9.355], [2.061, 4.945, 1.46], [0.528, 8.231, 6.027], [1.848, 10.946, 1.339], [4.988, 8.804, 9.307], [6.701, 7.126, 0.796], [9.639, 2.624, 2.165], [0.526, 5.322, 6.817], [3.815, 6.348, 10.921], [7.532, 5.043, 10.584], [10.786, 0.485, 3.848], [5.8, 8.624, 4.234], [10.094, 4.296, 4.674], [0.104, 2.372, 5.944], [1.996, 10.114, 3.951], [9.408, 7.503, 0.492], [3.822, 1.027, 10.557], [7.132, 9.719, 2.189], [4.166, 6.036, 6.572], [6.72, 8.148, 6.781], [8.464, 9.261, 4.95], [8.319, 7.083, 3.116], [7.484, 4.489, 2.2], [5.283, 2.874, 6.134], [2.913, 7.321, 8.323], [3.711, 9.099, 6.645], [4.878, 3.995, 0.109], [9.046, 8.618, 8.382], [0.926, 2.906, 3.22], [6.034, 1.264, 0.883], [2.459, 9.974, 9.227], [9.008, 5.192, 8.013], [6.899, 3.316, 8.454], [5.072, 0.155, 3.554], [3.086, 7.878, 2.798], [8.419, 2.686, 5.814], [8.123, 1.03, 3.491], [1.498, 2.784, 0.201], [9.631, 10.198, 0.494], [1.617, 5.059, 9.409], [1.297, 10.668, 6.595], [6.131, 2.775, 3.476], [10.819, 8.66, 3.22], [5.861, 6.178, 8.642], [6.648, 10.911, 5.993], [9.181, 6.719, 5.677], [3.949, 4.258, 3.908], [10.369, 5.517, 2.23], [1.282, 8.328, 0.423], [9.954, 4.474, 0.0], [0.547, 7.899, 8.731], [5.047, 1.184, 8.246], [5.007, 6.192, 2.61], [7.683, 0.235, 8.452], [9.736, 10.899, 6.485], [2.644, 3.746, 6.369], [6.615, 5.552, 5.242], [1.877, 1.741, 8.362], [9.862, 2.626, 8.301]], "Sn": [[1.622, 9.095, 2.209], [8.619, 5.829, 1.183], [8.074, 9.77, 7.088], [6.995, 10.488, 4.039], [8.722, 3.841, 9.535], [9.823, 3.954, 6.662], [4.397, 2.248, 4.24], [1.82, 8.946, 7.544], [2.473, 5.344, 7.66], [0.03, 9.93, 5.058], [7.42, 7.422, 4.971], [2.881, 4.331, 10.694], [6.006, 4.751, 3.525], [5.731, 5.88, 10.614], [3.029, 5.886, 2.922], [4.287, 0.444, 1.445], [4.899, 7.69, 7.628], [0.124, 1.078, 7.527], [9.716, 2.177, 4.177], [3.536, 2.222, 7.332], [0.216, 3.816, 1.492]], "Zn": [[1.498, 1.064, 2.949], [4.402, 10.598, 9.127]]}}, "structure_relaxed_by_dft": {"cubic_cell_side_angstrom": 10.991, "positions_angstrom": {"In": [[6.939, 1.717, 6.996], [10.473, 8.74, 10.209], [5.722, 4.685, 7.16], [10.129, 6.999, 7.482], [7.565, 2.326, 1.838], [5.522, 8.225, 2.112], [10.436, 6.484, 4.037], [1.292, 3.992, 4.908], [1.688, 0.812, 10.332], [8.868, 0.456, 10.098], [3.123, 8.237, 10.387], [3.857, 10.037, 4.882], [5.635, 2.331, 10.024], [8.983, 8.875, 2.007]], "O": [[4.223, 9.483, 1.04], [3.981, 3.837, 8.593], [3.346, 1.793, 2.578], [1.515, 5.931, 4.196], [8.037, 2.249, 10.65], [3.406, 1.119, 5.569], [10.835, 0.189, 9.35], [2.063, 4.945, 1.458], [0.529, 8.222, 6.024], [1.841, 10.936, 1.335], [4.997, 8.803, 9.304], [6.699, 7.125, 0.79], [9.637, 2.614, 2.159], [0.516, 5.334, 6.82], [3.81, 6.343, 10.908], [7.528, 5.029, 10.584], [10.768, 0.482, 3.844], [5.795, 8.612, 4.232], [10.09, 4.297, 4.662], [0.109, 2.371, 5.935], [1.993, 10.108, 3.952], [9.394, 7.505, 0.484], [3.819, 1.038, 10.544], [7.127, 9.717, 2.183], [4.165, 6.03, 6.565], [6.716, 8.147, 6.776], [8.466, 9.258, 4.943], [8.304, 7.082, 3.109], [7.493, 4.49, 2.211], [5.28, 2.875, 6.122], [2.914, 7.317, 8.325], [3.709, 9.097, 6.647], [4.875, 3.99, 0.132], [9.034, 8.618, 8.384], [0.932, 2.906, 3.208], [6.036, 1.26, 0.873], [2.455, 9.967, 9.228], [8.987, 5.188, 8.002], [6.9, 3.313, 8.448], [5.068, 0.157, 3.553], [3.08, 7.866, 2.788], [8.407, 2.69, 5.809], [8.107, 1.038, 3.497], [1.493, 2.776, 0.201], [9.638, 10.195, 0.508], [1.614, 5.019, 9.388], [1.294, 10.66, 6.593], [6.116, 2.772, 3.451], [10.815, 8.649, 3.218], [5.856, 6.179, 8.64], [6.63, 10.901, 5.988], [9.171, 6.711, 5.672], [3.935, 4.256, 3.919], [10.365, 5.516, 2.223], [1.278, 8.312, 0.426], [9.955, 4.467, 10.981], [0.545, 7.887, 8.723], [5.047, 1.178, 8.232], [5.01, 6.182, 2.605], [7.663, 0.229, 8.449], [9.725, 10.889, 6.486], [2.632, 3.747, 6.386], [6.607, 5.549, 5.24], [1.879, 1.728, 8.355], [9.866, 2.634, 8.288]], "Sn": [[1.621, 9.088, 2.208], [8.616, 5.831, 1.18], [8.062, 9.764, 7.083], [6.99, 10.483, 4.035], [8.722, 3.834, 9.526], [9.815, 3.958, 6.647], [4.389, 2.245, 4.235], [1.818, 8.94, 7.543], [2.465, 5.356, 7.65], [0.03, 9.922, 5.054], [7.415, 7.418, 4.963], [2.883, 4.323, 10.686], [6.008, 4.745, 3.524], [5.73, 5.873, 10.607], [3.033, 5.879, 2.924], [4.288, 0.451, 1.438], [4.898, 7.69, 7.622], [0.119, 1.082, 7.524], [9.705, 2.174, 4.173], [3.534, 2.22, 7.332], [0.215, 3.813, 1.484]], "Zn": [[1.489, 1.063, 2.939], [4.405, 10.592, 9.116]]}}, "run_times": ["r²SCAN response to a field in our DFT code, 4 runs (97 to 103 atoms): 28 to 33 s each on one H100."]}